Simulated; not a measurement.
{"title": "H₂O(g) → OH* + H*, at two neighbouring top atoms (bare Si and bare Si) on otherwise H-covered 4H-SiC(0001)", "sort": "dissociative adsorption", "process": "epitaxy on 4H-SiC from the vapour, or its doping, pretreatment or contamination", "equation": "H₂O(g) → OH* + H*", "surface": "H-covered 4H-SiC(0001): the face that ends in Si. Each dangling bond bears H, except at the reacting site. The site is two neighbouring top atoms (Si and Si), which are bare. What it costs to uncover a site isn't counted. In the equation, * marks a group on the surface.", "molecules": ["water"], "series": [{"series": "dissociative adsorption, as the reaction changes (crystal: 4H-SiC; face: (0001); cover of the other sites: H; at two neighbouring top atoms (bare Si and bare Si))", "what_changes": "the reaction", "here": "H₂O(g) → OH* + H*"}, {"series": "dissociative adsorption, as the face changes (reaction: H₂O(g) → OH* + H*; crystal: 4H-SiC; cover of the other sites: H)", "what_changes": "the face", "here": "(0001), at two neighbouring top atoms (bare Si and bare Si)"}], "method": {"slab": "The slab has 8 atomic layers, and was built at the bulk's r²SCAN+rVV10 lattice constants. Its lowest two layers are held, as is the underside's ending of H. The top's reconstruction and cover were chosen, and weren't tested against others. For this record DFT relaxed all but the 36 held atoms of the slab's 118 (Si₄₈C₄₈H₂₂), in a periodic cell of 10.65 by 10.65 Å at 120° (0.98 nm²) that is 25 Å high.", "dft": "Plane-wave PAW DFT in our DFT code, with a cutoff of 540 eV (around which the plane waves fade out), a 2×2 mesh of k-points shifted from Γ by 0.5 and 0.5 of a step, Gaussian smearing of 0.02 eV and a dipole correction. Each gas is one molecule in a box, at the same cutoff. Structures were converged on r²SCAN+rVV10's own forces, to 0.03 eV/Å unless a doubt says otherwise, by our optimiser, in which a learned potential only chooses the next point. Each energy is then a single point with a search for lower electronic states, magnetic ones included. The values in HSE06-D3(BJ), rev-vdW-DF2, RPBE and ωB97M-V are such single points on r²SCAN+rVV10's structures, and not those methods' own minima or saddles. RPBE has no dispersion term, so can put a state that dispersion binds, as it does a large adsorbed molecule, far too high.", "search": "Paths were searched with the potential PET-MAD (PET-MAD-S 1.6, learned from r²SCAN without spin), with D3(BJ) added. From 2 choices of reacting atoms it relaxed 288 poses with the bonds half made, tried to climb from 6 of them to saddles, and drove the bonds from 30 other starts, and found 34 paths, repeats included. 3 of the lowest paths were then tried in DFT. A path, or another reaction altogether, may exist.", "zero_point_terms": "They are harmonic, from the vibrations of 15 atoms at and around the reacting bonds, with all the others held. Each is for r²SCAN+rVV10's own states, and needn't suit a method whose value is between others.", "warnings": "The optimiser's points go through the program's interface for dynamics, which can warn of a trajectory's energy whenever the search jumps to an unrelated structure. A real change of electronic state at a given structure shows against its single point, and is then listed as a doubt."}, "known_errors": ["This sort of step missed our check against measurements. Against 3 measured activation energies of hydrides' and HCl's sticking on Si(001) and Ge(001), with zero-point terms added and the lowest of our mechanisms for each, r²SCAN+rVV10 was off by 0.33 eV on average (98% of their mean size), and too low in each. On the same structures the error was 0.26 eV (77%) in HSE06-D3(BJ), 0.21 eV (62%) in rev-vdW-DF2, 0.19 eV (57%) in RPBE. An apparent activation energy of sticking is only a rough measure of the saddle's energy from the gas.", "In 94 random steps of this kind, a second search with two to four times the tries found a path more than 0.1 eV lower, or one with no barrier, in 6, where barriers averaged 1.0 eV. Six slower ones hadn't ended, and neither search can find a mechanism that wasn't among its routes.", "On our structures, mostly of non-metals, VASP's single points repeated 133 of r²SCAN+rVV10's barriers to 0.008 eV on average (1% of their mean size), and 159 reaction energies to 0.012 eV (1%). A finer k-mesh moved such values by under 0.01 eV on average (under 1%), and by 0.17 eV at most.", "Energies are electronic ones, extrapolated to no smearing, with no zero-point, thermal or entropy terms and no spin–orbit coupling. They hold for this slab and coverage, and the slab's size wasn't varied for this case."], "doubts": ["Some of these results are doubtful; see the notes after them."], "reacting_bonds": {"where_the_product's_search_began": "OH goes to a surface Si atom and H to the other", "bonds_to_form": ["O119–Si1", "H120–Si5"], "bonds_to_break": ["O119–H120"]}, "outcome": "No path for this step was found, so the barrier is unknown. One search ended thus: “The path has a hump, at which no saddle was found.” The product is the lowest that a separate search with the potential found, relaxed by DFT.", "values": [{"quantity": "barrier", "definition": "No path was found.", "eV": null}, {"quantity": "reaction energy", "definition": "The energy of the surface after the step less that of the reactants apart. It's negative where the step releases energy.", "eV": {"r²SCAN+rVV10": -4.16, "HSE06-D3(BJ)": -4.19, "rev-vdW-DF2": -4.03, "RPBE": -3.48, "ωB97M-V": -4.59}, "agreement": "The slab's 4 methods with dispersion agree on the sign, and span 0.56 eV, or 13% of r²SCAN+rVV10's value. RPBE, without dispersion, has the same sign as r²SCAN+rVV10.", "zero_point_term_to_add_eV": {"r²SCAN+rVV10": 0.06}}], "states": {"about": "All of these are r²SCAN+rVV10's, unless a key names another method. An atom's number is its place in the cell, and a bonded neighbour is any atom within about 1.3 times the sum of the covalent radii, which at a saddle can be a mere contact. Energies count from the surface before the step, with any arriving gas far away. Stiff vibrations are the harmonic ones above 1300 cm⁻¹, of the atoms around the reacting bonds alone. Atoms' moments are Hirshfeld's. A slab's gap and edges are those of the whole thin slab at its k-points, surface states and underside included, so they aren't the material's own. Those points omit Γ, so they can overstate even the slab's gap, and serve only to compare states. Where a molecule has no bound empty level, its LUMO is a state of its box. The dipole is the whole cell's, and is positive where its positive end is on top.", "in_order": [{"state": "the surface before the step", "is": "a minimum", "bonded_neighbours_Å": {"Si1": "C23 1.88, C15 1.88, C13 1.88", "Si5": "C19 1.88, C15 1.88, C18 1.88"}, "bader_charges_e": {"Si1": 2.16, "Si5": 2.16}, "moments_muB": {"cell": -2.0, "Si1": -0.61, "Si5": -0.61, "C15": -0.11}, "gap_eV": {"r²SCAN+rVV10": 1.67, "HSE06-D3(BJ)": 2.09}, "band_edges_from_the_vacuum_eV": {"r²SCAN+rVV10": {"highest_filled": -5.28, "lowest_empty": -3.61}, "HSE06-D3(BJ)": {"highest_filled": -5.52, "lowest_empty": -3.43}}, "dipole_e_Å": -1.01}, {"state": "the arriving gas", "is": "a molecule of H₂O", "lengths_Å": {"O119–H120": 0.96}, "stiff_vibrations_per_cm": [1642, 3812, 3915], "bonded_neighbours_Å": {"O119": "H120 0.96, H121 0.96", "H120": "O119 0.96"}, "bader_charges_e": {"O119": -1.14, "H120": 0.57}, "homo_lumo_gap_eV": {"r²SCAN+rVV10": 7.22, "HSE06-D3(BJ)": 7.97}}, {"state": "the surface after the step", "is": "a minimum", "energy_eV": -4.16, "lengths_Å": {"O119–Si1": 1.64, "H120–Si5": 1.49, "O119–H120": 3.01}, "stiff_vibrations_per_cm": [2192, 3850], "bonded_neighbours_Å": {"Si1": "O119 1.64, C15 1.87, C23 1.88, C13 1.88", "Si5": "H120 1.49, C18 1.88, C19 1.88, C15 1.88", "O119": "H121 0.96, Si1 1.64", "H120": "Si5 1.49"}, "bader_charges_e": {"Si1": 3.03, "Si5": 2.86, "O119": -1.44, "H120": -0.69, "sum over the atoms from the gas": -1.52}, "gap_eV": {"r²SCAN+rVV10": 3.15, "HSE06-D3(BJ)": 3.75}, "band_edges_from_the_vacuum_eV": {"r²SCAN+rVV10": {"highest_filled": -6.07, "lowest_empty": -2.92}, "HSE06-D3(BJ)": {"highest_filled": -6.45, "lowest_empty": -2.7}}, "dipole_e_Å": -0.93}]}, "structures": {"about": "Positions in Å of the reacting groups and the atoms that hold them, with the vacuum along +z. The slab is periodic in its plane, so two bonded atoms may be printed a cell apart. The minima and saddles are r²SCAN+rVV10's.", "the surface before the step": "Si1 1.78 0.00 15.22; Si5 1.78 3.08 15.22; C13 3.56 0.00 14.63; C15 0.88 1.54 14.63; C18 3.56 3.07 14.63; C19 0.88 4.62 14.62; C23 0.88 -1.55 14.62", "the surface after the step": "Si1 1.77 0.01 15.24; Si5 1.78 3.08 15.25; C13 3.54 0.00 14.63; C15 0.89 1.54 14.63; C18 3.55 3.08 14.63; C19 0.89 4.61 14.62; C23 0.89 -1.53 14.63; O119 1.71 0.11 16.88; H120 1.77 3.11 16.74; H121 2.11 -0.59 17.42"}, "notes_on_the_results": {"doubts": ["One of the potential's lowest adsorbed complexes reacted as DFT relaxed it, by this step or another, so there may be a way with no barrier, or a deeper well before the saddle.", "The program warned of the electronic state or energy of the surface before the step (changed order)."]}, "run_times": ["relaxations with the learned potential PET-MAD and D3(BJ) (118 atoms): 30 s on 8 vCPUs (Intel Xeon).", "r²SCAN+rVV10 relaxation in our DFT code, with the learned potential PET-MAD choosing the steps, 10 runs (118 to 121 atoms): 118 to 874 s each on 16 vCPUs (AMD EPYC, Intel Xeon).", "r²SCAN+rVV10 single point in our DFT code, with a search for lower electronic states, 10 runs (118 to 121 atoms): 95 to 425 s each on 16 vCPUs (AMD EPYC, Intel Xeon).", "search for the step's paths with the learned potential PET-MAD and D3(BJ), 2 runs (121 atoms): 875 to 1,001 s each on 16 vCPUs (AMD EPYC, Intel Xeon).", "r²SCAN+rVV10 relaxation of a molecule in our DFT code, with the learned potential PET-MAD choosing the steps (3 atoms): 17 s on 8 vCPUs (AMD EPYC).", "r²SCAN+rVV10 single point of a molecule in our DFT code, with a search for lower electronic states (3 atoms): 13 s on 8 vCPUs (AMD EPYC).", "r²SCAN+rVV10 search for saddles and their ends in our DFT code, with the learned potential PET-MAD choosing the steps, 2 runs (121 atoms): 17,095 to 32,764 s each on 16 vCPUs (Intel Xeon).", "search for the lowest product with the learned potential PET-MAD and D3(BJ) (121 atoms): 220 s on 16 vCPUs (AMD EPYC).", "rev-vdW-DF2 single point of a molecule in our DFT code, with a search for lower electronic states (3 atoms): 9 s on 8 vCPUs (AMD EPYC).", "RPBE single point of a molecule in our DFT code, with a search for lower electronic states (3 atoms): 5 s on 8 vCPUs (AMD EPYC).", "HSE06-D3(BJ) single point of a molecule in our DFT code, with a search for lower electronic states (3 atoms): 10 s on 8 vCPUs (AMD EPYC).", "ωB97M-V single point of a molecule in our DFT code, with a search for lower electronic states (3 atoms): 30 s on 8 vCPUs (AMD EPYC).", "rev-vdW-DF2 single point in our DFT code, with a search for lower electronic states, 2 runs (118 to 121 atoms): 151 to 233 s each on 16 vCPUs (Intel Xeon).", "RPBE single point in our DFT code, with a search for lower electronic states, 2 runs (118 to 121 atoms): 48 to 116 s each on 16 vCPUs (AMD EPYC, Intel Xeon).", "HSE06-D3(BJ) single point in our DFT code, with a search for lower electronic states, 2 runs (118 to 121 atoms): 17 to 23 s each on one H100.", "ωB97M-V single point in our DFT code, with a search for lower electronic states, 2 runs (118 to 121 atoms): 41 to 43 s each on one H100.", "r²SCAN+rVV10 force constants by finite differences in our DFT code, 2 runs (118 to 121 atoms): 1,961 to 3,247 s each on 16 vCPUs (Intel Xeon, Intel Xeon 6975P-C).", "r²SCAN+rVV10 force constants by finite differences in our DFT code (3 atoms): 33 s on 8 vCPUs (AMD EPYC)."]}